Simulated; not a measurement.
{"formula": "Mg2TeSe", "space_group": "R3m", "property": "lattice thermal conductivity", "of": {"temperature_K": 600}, "method": {"name": "the phonons' Boltzmann equation with three-phonon, four-phonon and isotope scattering, and wave-like tunnelling between branches, on forces from r²SCAN+rVV10", "program": "The DFT code, phono3py 4.13 and FourPhonon 1.3, with our own scripts for the force constants", "known_error": "In our tests near 300 K, some in PBEsol, crystals that were too anharmonic for this method or had imaginary modes came out at 0.3 to 4 times the measured value."}, "notes": ["Te and Se are ordered here on sites with like surroundings, over which a real sample may mix them at random. The conductivity is the ordered model's. Scattering by disorder is left out, so the disordered alloy's may be several times lower, above all where it mixes unlike masses.", "An element's sites are numbered in the order in which the structure lists them.", "Wavevectors q are in the reciprocal axes of the conventional cell.", "The values leave out spin–orbit coupling.", "The remaining notes are on the crystal's structure and ground state.", "The gap in r²SCAN+rVV10 is typically 20 to 30% too narrow, by our tests.", "With spin–orbit coupling a gap in r²SCAN+rVV10 is usually too narrow, so it needn't be nearer the real one than the gap without."], "caution": "Some of these results are doubtful; see the notes after them.", "structure": {"cell": {"a": 4.368, "c": 21.47}, "sites": [["Mg", "3a", 0, 0, 0], ["Mg", "3a", 0, 0, 0.4874], ["Te", "3a", 0, 0, 0.617], ["Se", "3a", 0, 0, 0.1196]], "relaxed_in": "r²SCAN+rVV10", "starting_structure": "a calculated one from the Materials Project"}, "values": {"conductivity_W_per_m_K": null}, "ground_state": {"method": "r²SCAN+rVV10", "program": "dft", "energy_above_hull_meV_per_atom": 38, "magnetic_order": "none"}, "notes_on_the_results": {"notes": ["The conductivity isn't settled, since in displacements as large as thermal motion's at 600 K the cubic forces are 30.5% of the harmonic ones, and we trust force constants of the lattice at rest only up to 30%. Its phonons' widths are on average 2.5% of their frequencies. The fitted force constants give no imaginary phonon.", "The solution itself came to 5.22 W/(m K), as a mean over directions. That and the figures below may be far off, and count as no values. In our tests, crystals that were too anharmonic mostly came out at 0.4 to 0.9 times their measured conductivities, but CuI at 4 times. The force constants were fitted to the forces in 150 randomly displaced supercells, with Born charges found by perturbation theory with r²SCAN.", "By direction, the solution came to 5.60 W/(m K) in the plane of a and b, and 4.47 along c.", "The heat capacity is 1.38 MJ/(m³ K). In displacements as large as classical thermal motion's, the cubic forces are 30% of the harmonic ones. The strongest bonds set that figure, which says little of a loosely held atom. Over all the modes, most of which carry little heat, the phonons' widths are on average 2.5% of their frequencies, and would be 1.1% without four-phonon scattering. Four-phonon collisions make 27% of the scattering of those that carry the heat.", "Half of the heat is carried by phonons below 42 cm⁻¹, and nine tenths below 86, in a spectrum that reaches 328 and whose widest gap runs from 153 to 235. Half is carried by free paths of over 36 nm, in modes that hold 2.3% of the heat capacity. Half is carried by phonons that are faster than 2.1 km/s, and half by those that live longer than 18 ps. These medians follow whichever modes still carry the heat, so more scattering can raise them.", "By frequency, in steps of 20 cm⁻¹ from zero, the shares of the heat are 13, 35, 22, 16, 8 and 3%, with 3% above 120. By branch, counted from the lowest at each wavevector, the first 6 carry 23, 32, 21, 12, 11 and 2%, and the other 6 together 1%.", "These are the 8 modes with the largest shares of the heat on this mesh of 3,249 wavevectors, each with its number of equivalent wavevectors, its frequency, speed and lifetime, and their joint share: branch 3 at q = (1/19, 0, 0), ×6, 20 cm⁻¹, 4.5 km/s, 71 ps, 3.0%; branch 2 at q = (1/19, 0, 0), ×6, 10 cm⁻¹, 2.2 km/s, 250 ps, 2.6%; branch 3 at q = (0, 1/19, 1/3), ×6, 30 cm⁻¹, 4.1 km/s, 66 ps, 2.3%; branch 1 at q = (1/19, 0, 0), ×6, 9 cm⁻¹, 2.2 km/s, 200 ps, 2.0%; branch 3 at q = (1/19, 0, 1/3), ×6, 28 cm⁻¹, 4.0 km/s, 59 ps, 1.9%; branch 3 at q = (1/19, 1/19, 1/3), ×12, 39 cm⁻¹, 3.9 km/s, 33 ps, 1.6%; branch 2 at q = (1/19, 0, 1/3), ×6, 16 cm⁻¹, 2.3 km/s, 140 ps, 1.5%; branch 1 at q = (1/19, 0, 1/3), ×6, 15 cm⁻¹, 2.2 km/s, 140 ps, 1.4%. The modes nearest Γ also stand for the longer waves that the mesh misses, so their shares, and those of the lowest frequencies, depend on the mesh. The four-phonon rates are sampled at random, so the lifetime and share of a mode that is scattered mostly that way can be far off.", "It would be 44% higher without four-phonon scattering, 2% higher with one isotope of each element, and 3% lower by relaxation times, which treat every collision as resisting the flow. Tunnelling between modes gives 2% of it, or 0.09 W/(m K), which is left out of the shares of the heat above. Our own correction for the longest sound waves, which phono3py's mesh samples poorly, gives 8% of the conductivity. In grains of 100 nm, whose walls scatter every phonon, it is 3.40 W/(m K), or 65% as much. Of the heat in those grains, tunnelling aside, half is carried below 54 cm⁻¹ and nine tenths below 98, and the lowest three branches carry 66%. With tunnelling, the conductivity within such a grain is 3.76 W/(m K) along a, 3.76 along b and 2.67 along c.", "By the fitted force constants, the lowest optical mode at Γ is 48 cm⁻¹, moving the atoms mostly perpendicular to c, with 45% of its kinetic energy on Se, 35% on Te and 20% on Mg (15% on Mg2); and the lowest mode of the waves that double the cell, at q = (0, 0, 3/2), is 32 cm⁻¹, moving the atoms mostly perpendicular to c, with 72% of its kinetic energy on Te, 17% on Mg (14% on Mg1) and 11% on Se. Under 40 cm⁻¹ the fit can be off by tens of cm⁻¹, and can hide a weak instability. A mode can be low because its atoms are heavy, so these shares needn't show which atom is held most loosely.", "A separate calculation of its harmonic spectrum, by frozen waves, found no imaginary mode at its own wavevectors.", "The remaining notes are on the crystal's structure and ground state.", "Another structure of this formula, one from Alexandria in space group I-42d, lies 16 meV per atom below the crystal."]}, "run_times": {"this_property": ["Drawing of randomly displaced supercells: 1 s on 4 vCPUs (Intel Xeon).", "r²SCAN+rVV10 single point, 154 runs: from 7 s (16 atoms, 2×2×2 k-mesh) to 74 s (32 atoms, 18 k-points) on 4 vCPUs, summing to 61 min.", "r²SCAN DFPT permittivity and Born charges with their ground state (4 atoms, 108 k-points, further k-points of its own for the field's response): 17 s on 4 vCPUs (AMD EPYC 9R45).", "phono3py and FourPhonon, phonon Boltzmann transport with three-phonon scattering and randomly sampled four-phonon processes, after a fit of force constants to given forces (4 atoms, 3,249 three-phonon q-points): 2.2 min on 16 vCPUs (AMD EPYC).", "Together these used 4.7 vCPU-hours."]}}